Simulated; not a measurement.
{"formula": "Sr3BiAlO6", "space_group": "P2_1/c", "property": "relaxed structure and formation energy", "method": {"name": "r²SCAN", "program": "dft", "known_error": "On oxides and halides in our tests, it missed measured formation enthalpies by 0.07 eV per atom and volumes by 1% on average. Its competing phases and elements may have used any of our builds. Put on one zero, their energies agreed within 0.13 meV per atom in nine of ten, but about one magnetic run in fifty ended in another state."}, "notes": ["A learned potential took the relaxation's first steps, and DFT finished it. No distortion of lower symmetry was looked for, except any that an order of spins or orbitals brings, so the crystal may be unstable against one.", "The values with spin–orbit coupling rest on a further run, with no atom moved. All the others leave it out. In our tests on four compounds of Pb, formation energies lay 0.12 eV per atom below measured enthalpies on average without the coupling, and 0.03 below with it.", "The hull is built from a list of measured and predicted phases of these elements, in the same method. Most of those were relaxed by a learned potential and then loosely by DFT, which in a few left the potential's cell as it was.", "Without spin–orbit coupling, which lowers free atoms of Tl, Pb, Bi and Po, the cohesive energy is too high.", "A label such as Sr1 counts that element's sites, in the structure's order.", "The formation energy is relative to fcc Sr (ferromagnetic in r²SCAN, unlike the real metal; the moments lower that metal by about 8 meV per Sr atom), rhombohedral Bi, fcc Al and O₂ molecules.", "Our list of phases has no other structure of this formula, so none was compared.", "With spin–orbit coupling a gap in r²SCAN is usually too narrow, so it needn't be nearer the real one than the gap without."], "caution": "Some of these results are doubtful; see the notes after them.", "values": {"formation_energy_eV_per_atom": -2.762, "energy_above_hull_meV_per_atom": 0, "cohesive_energy_eV_per_atom": 5.34, "band_gap_eV": 2.18, "gap_is_direct": false, "least_direct_gap_eV": 2.91, "density_g_per_cm3": 6.06, "volume_Å3_per_atom": 14.83, "magnetic_order": "none", "formation_energy_with_spin_orbit_eV_per_atom": -2.73, "band_gap_with_spin_orbit_eV": 1.88, "least_direct_gap_with_spin_orbit_eV": 2.81, "dimensions_of_bonding": 3, "is_polar": false, "nearest_neighbours_Å": {"Al–O": 1.86, "Bi–O": 2.08, "Sr–O": 2.41}, "neighbours": {"Sr1": "9 O at 2.57 to 2.75 Å", "Sr2": "9 O at 2.57 to 2.95 Å", "Sr3": "6 O at 2.41 to 2.68 Å [SrO₆ octahedron, uneven bonds, angles 72 to 109°]", "Bi": "4 O (3 at 2.08 to 2.14 and 1 at 2.94 Å) [BiO₃ trigonal pyramid; 2 more O at 3.10 to 3.15 Å]", "Al": "6 O (2 at 1.86, 3 at 1.88 and 1 at 2.71 Å) [AlO₅ square pyramid]", "O1": "2 Bi at 2.11 and 2.94 Å and 3 Sr (1 at 2.65, 1 at 2.66 and 1 at 2.67 Å)", "O2 and O4": "2 Al at 1.86 to 1.88 Å (179° apart) and 4 Sr at 2.57 to 2.60 Å", "O3": "1 Al at 1.88 Å and 5 Sr at 2.41 to 2.66 Å", "O5": "1 Bi at 2.08 Å, 4 Sr at 2.67 to 2.75 Å and 1 Al at 2.71 Å", "O6": "1 Bi at 2.14 Å and 4 Sr at 2.64 to 2.95 Å"}, "shortest_distances_of_other_pairs_Å": {"Sr–Al": 3.04, "Sr–Bi": 3.59, "Sr–Sr": 3.59, "Al–Al": 3.73, "Bi–Bi": 3.83}, "lowest_mixture_of_other_formulas": [{"formula": "Sr10Al6O19", "space_group": "C2/c", "share_of_atoms": 0.53, "formation_energy_eV_per_atom": -3.199, "structure_is_from": "the Materials Project"}, {"formula": "Sr2Bi2O5", "space_group": "Pnma", "share_of_atoms": 0.409, "formation_energy_eV_per_atom": -2.13, "structure_is_from": "the Materials Project"}, {"formula": "SrO", "space_group": "Fm-3m", "share_of_atoms": 0.061, "formation_energy_eV_per_atom": -2.976, "structure_is_from": "the Materials Project"}], "energy_above_that_mixture_meV_per_atom": -14}, "structure": {"cell": {"a": 5.231, "b": 23.745, "c": 7.386, "beta": 134.68}, "sites": [["Sr", "4e", 0.2296, 0.1741, 0.2257], ["Sr", "4e", 0.2335, 0.1748, 0.7282], ["Sr", "4e", 0.2569, 0.5589, 0.2618], ["Bi", "4e", 0.2587, 0.5591, 0.7483], ["Al", "4e", 0.2685, 0.7397, 0.2721], ["O", "4e", 0.1585, 0.0628, 0.1522], ["O", "4e", 0.2309, 0.2496, 0.9775], ["O", "4e", 0.2662, 0.6605, 0.2693], ["O", "4e", 0.2687, 0.7497, 0.5223], ["O", "4e", 0.2804, 0.6464, 0.782], ["O", "4e", 0.3229, 0.0519, 0.7415]], "relaxed_in": "r²SCAN", "before_relaxation": {"source": "a guess, made by putting other elements into another crystal's structure, and relaxing or resizing it with learned potentials", "space_group": "P2_1/c", "cell": {"a": 5.238, "b": 23.862, "c": 7.403, "beta": 134.74}, "sites": [["Sr", "4e", 0.2304, 0.1748, 0.2309], ["Sr", "4e", 0.2318, 0.1755, 0.7321], ["Sr", "4e", 0.2554, 0.5595, 0.2585], ["Bi", "4e", 0.2581, 0.5598, 0.7441], ["Al", "4e", 0.2692, 0.7394, 0.2678], ["O", "4e", 0.1617, 0.0635, 0.1561], ["O", "4e", 0.2301, 0.2494, 0.9818], ["O", "4e", 0.2663, 0.661, 0.2654], ["O", "4e", 0.2697, 0.7496, 0.5182], ["O", "4e", 0.284, 0.6465, 0.7802], ["O", "4e", 0.3197, 0.0519, 0.7415]]}}, "notes_on_the_results": {"notes": ["Through its 9 O, Sr1 shares faces with 5 Sr and 4 Al, edges with 2 Sr and 1 Bi, and corners with 8 Sr and 2 Bi. Through its 9 O, Sr2 shares faces with 5 Sr and 4 Al, edges with 2 Sr and 1 Bi, and corners with 9 Sr and 1 Bi. Through its 6 O, Sr3 shares edges with 6 Sr and 2 Bi, and corners with 5 Sr (Sr–O–Sr 160 to 162°), 3 Bi and 1 Al. Through its 4 O, Bi shares edges with 4 Sr and 1 Bi, and corners with 6 Sr and 1 Al. Through its 6 O, Al shares faces with 8 Sr, and corners with 1 Sr, 1 Bi and 4 Al (Al–O–Al 179°).", "The relaxed crystal is itself among the listed phases, one built by analogy with a form of Sr₃BiMnO₆.", "No moments survive from a start with parallel spins.", "The band gap is indirect, from Γ to a point near k = (0.48, 0.19, −0.03). The least direct gap lies at a point near k = (0.48, 0.17, −0.48). Here k is in the reciprocal axes of the conventional cell.", "Its band edges weren't searched for again with spin–orbit coupling, so its gap with that may be too wide.", "Without spin–orbit coupling, a wide gap in r²SCAN of an oxide of Bi is typically within about 10% of the measured edge of absorption."]}, "run_times": {"relaxation_and_ground_state": ["The learned potential PET-MAD, first guess at the structure, which DFT may not use (44 atoms): 12 s on 4 vCPUs (AMD EPYC).", "r²SCAN single point, 2 runs (44 atoms): 20 s (18 k-points, spin-polarised) and 33 s (64 k-points) on 16 vCPUs (AMD EPYC).", "r²SCAN single point (44 atoms, 15 k-points): 19 s on 4 vCPUs (AMD EPYC).", "r²SCAN relaxation (44 atoms, 18 k-points, 6 steps): 24 s on 16 vCPUs (AMD EPYC).", "r²SCAN single point with band energies, 4 runs (44 atoms, 18 k-points): from 13 s (bands at 32 k-points) to 50 s (bands at 66 k-points) on 16 vCPUs (AMD EPYC), summing to 1.8 min.", "r²SCAN+SOC single point with band energies (44 atoms, 15 k-points, bands at 15 k-points): 47 s on 16 vCPUs (AMD EPYC).", "Together these used 64 vCPU-minutes."]}}